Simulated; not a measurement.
{"formula": "CoNiAl2", "space_group": "P4/mmm", "property": "relaxed structure and formation energy", "method": {"name": "r²SCAN", "program": "dft", "known_error": "On magnetic metals in our tests, it missed measured formation enthalpies by 0.08 eV per atom and volumes by 2% on average. Its competing phases and elements may have used any of our builds. Put on one zero, their energies agreed within 0.13 meV per atom in nine of ten, but about one magnetic run in fifty ended in another state."}, "notes": ["A learned potential took the relaxation's first steps, and DFT finished it. No distortion of lower symmetry was looked for, except any that an order of spins or orbitals brings, so the crystal may be unstable against one.", "The hull is built from a list of measured and predicted phases of these elements, in the same method. Most of those were relaxed by a learned potential and then loosely by DFT, which in a few left the potential's cell as it was.", "In our tests the cohesive energies of 22 transition metals missed by 0.4 eV per atom on average, and a compound carries its elements' errors in proportion.", "The states at the Fermi level are averaged over about 0.1 eV.", "The formation energy is relative to ferromagnetic fcc Co (lower in r²SCAN than its usual form), ferromagnetic fcc Ni and fcc Al.", "r²SCAN puts the magnetic metals Cr, Fe and Co too low in energy beside many of their compounds, so one that has been made can seem unstable, most of all where that element is among its competing phases. In our tests, the formation energies of CoSb, Co₂P, Zr₂Co, HfCo₂, FeGe, FeSi and Cr₃Si lay about 0.1 to 0.2 eV per atom above measured ones, but those of Pt's alloys with Cr or Fe (CrPt₃, FePt, FePt₃ and Fe₃Pt) lay about as far below.", "r²SCAN can give a metal moments that are too large, or that the real one lacks, and can choose the wrong order."], "caution": "Some of these results are doubtful; see the notes after them.", "structure": {"cell": {"a": 4.012, "c": 2.896}, "sites": [["Co", "1a", 0, 0, 0], ["Ni", "1c", 0.5, 0.5, 0], ["Al", "2e", 0, 0.5, 0.5]], "relaxed_in": "r²SCAN", "before_relaxation": {"source": "a calculated one from the Alexandria database", "space_group": "P4/mmm", "cell": {"a": 4.098, "c": 2.826}, "sites": [["Co", "1a", 0, 0, 0], ["Ni", "1c", 0.5, 0.5, 0], ["Al", "2e", 0, 0.5, 0.5]]}}, "values": {"formation_energy_eV_per_atom": -0.616, "energy_above_hull_meV_per_atom": 0, "cohesive_energy_eV_per_atom": 4.76, "band_gap_eV": 0.0, "states_at_fermi_level_per_eV_per_atom": 0.25, "unenhanced_sommerfeld_coefficient_mJ_per_K2_per_mol_of_atoms": 0.6, "density_g_per_cm3": 6.11, "volume_Å3_per_atom": 11.66, "magnetic_order": "ferromagnetic", "kind_of_order_is_decided_in_this_method": true, "net_moment_μB_per_formula_unit": 1.02, "dimensions_of_bonding": 3, "is_polar": false, "nearest_neighbours_Å": {"Co–Al": 2.47, "Ni–Al": 2.47}, "neighbours": {"Co": "8 Al at 2.47 Å, 4 Ni at 2.84 Å and 2 Co at 2.90 Å", "Ni": "8 Al at 2.47 Å, 4 Co at 2.84 Å and 2 Ni at 2.90 Å", "Al": "4 Co at 2.47 Å, 4 Ni at 2.47 Å and 6 Al (4 at 2.84 and 2 at 2.90 Å)"}, "lowest_mixture_of_other_formulas": [{"formula": "Co5NiAl6", "space_group": "Cmmm", "share_of_atoms": 0.6, "formation_energy_eV_per_atom": -0.562, "structure_is_from": "Alexandria"}, {"formula": "NiAl", "space_group": "Pm-3m", "share_of_atoms": 0.4, "formation_energy_eV_per_atom": -0.676, "structure_is_from": "the Materials Project"}], "energy_above_that_mixture_meV_per_atom": -9}, "notes_on_the_results": {"notes": ["Another structure of this formula, one built by analogy with a form of FeCoAl₂, in space group Fm-3m, lies 3 meV per atom above the crystal, which counts as a tie, and has nearly the same volume."]}, "run_times": {"relaxation_and_ground_state": ["The learned potential PET-OMat, first guess at the structure, which DFT may not use (4 atoms): 8 s on 4 vCPUs (AMD EPYC).", "r²SCAN single point, 15 runs: from 5 s (4 atoms, 882 k-points, light settings) to 18 s (8 atoms, 864 k-points, spin-polarised) on 4 vCPUs (AMD EPYC), summing to 2.6 min.", "r²SCAN single point, 2 runs (spin-polarised): 12 s (8 atoms, 864 k-points) and 13 s (16 atoms, 256 k-points, light settings) on 16 vCPUs (AMD EPYC).", "r²SCAN relaxation (4 atoms, 784 k-points, spin-polarised, 6 steps): 13 s on 4 vCPUs (AMD EPYC).", "r²SCAN relaxation, 3 runs (spin-polarised): from 9 s (8 atoms, 420 k-points, 5 steps) to 16 s (4 atoms, 4,320 k-points, 5 steps) on 16 vCPUs (AMD EPYC), summing to 35 s.", "r²SCAN single point with band energies (4 atoms, 4,320 k-points, bands at 385 k-points, spin-polarised): 12 s on 16 vCPUs (AMD EPYC).", "Together these used 31 vCPU-minutes."]}}